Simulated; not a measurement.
{"formula": "SrBi2Nb2O9", "space_group": "Cmc2_1", "property": "infrared spectrum", "method": {"name": "r²SCAN, from the harmonic vibrations at Γ and the Born charges", "program": "dft", "known_error": "In our tests of r²SCAN on 200 measured infrared and Raman lines of 41 crystals, half of the frequencies were within 1.6% and nine in ten within 7%, soft ones worst, but no intensity was compared with a measurement."}, "notes": ["By symmetry, the optical modes are 20A2, seen in Raman spectra alone; and 21A1 + 19B1 + 21B2, seen in both Raman and infrared spectra.", "Only a few kinds of bond are examined in naming a mode's motion, so it may also stretch others.", "The lines are at their harmonic, transverse frequencies. Stability away from Γ wasn't calculated. Intensities are areas, averaged over directions and for a mole of the formula as it's written. A relative one has the largest as 100, and is null where symmetry forbids the line. Brackets give the direction of the field that is absorbed. Only the main shares of the kinetic energy are given.", "r²SCAN can greatly overstate the polar distortion of a salt of Pb or Bi, and the frequencies and the static permittivity may then be well off.", "The values leave out spin–orbit coupling."], "structure": {"cell": {"a": 24.981, "b": 5.573, "c": 5.591}, "sites": [["Sr", "4a", 0, 0.25, 0], ["Bi", "8b", 0.1998, 0.2188, 0.078], ["Nb", "8b", 0.0835, 0.2504, 0.4966], ["O", "4a", 0, 0.297, 0.4636], ["O", "8b", 0.0675, 0.0188, 0.7378], ["O", "8b", 0.0847, 0.4754, 0.1987], ["O", "8b", 0.1567, 0.1833, 0.4613], ["O", "8b", 0.2501, 0.479, 0.2829]], "relaxed_in": "r²SCAN", "starting_structure": "a calculated one from the Materials Project"}, "values": {"infrared_active_lines": 61, "strongest_line_cm-1": 207, "its_intensity_km_per_mol": 3382, "total_intensity_km_per_mol": 23432, "highest_polar_longitudinal_frequency_cm-1": 885, "lines": [{"frequency_cm-1": 39, "symmetry": "B1 (∥ a)", "relative_intensity": 28, "raman_active": true, "kinetic_energy": "Bi 55%, O 32%"}, {"frequency_cm-1": 44, "symmetry": "B2 (∥ b)", "relative_intensity": 3, "raman_active": true, "kinetic_energy": "Bi 50%, Nb 23%"}, {"frequency_cm-1": 46, "symmetry": "A2", "relative_intensity": null, "raman_active": true, "kinetic_energy": "Bi 86%"}, {"frequency_cm-1": 50, "symmetry": "A1 (∥ c)", "relative_intensity": 3, "raman_active": true, "kinetic_energy": "Bi 59%, Nb 18%"}, {"frequency_cm-1": 73, "symmetry": "B1 (∥ a)", "relative_intensity": 0, "raman_active": true, "kinetic_energy": "Bi 80%"}, {"frequency_cm-1": 76, "symmetry": "A1 (∥ c)", "relative_intensity": 1, "raman_active": true, "kinetic_energy": "Bi 70%"}, {"frequency_cm-1": 81, "symmetry": "A2", "relative_intensity": null, "raman_active": true, "kinetic_energy": "Bi 98%"}, {"frequency_cm-1": 81, "symmetry": "B2 (∥ b)", "relative_intensity": 1, "raman_active": true, "kinetic_energy": "Bi 86%"}, {"frequency_cm-1": 94, "symmetry": "A1 (∥ c)", "relative_intensity": 4, "raman_active": true, "kinetic_energy": "O 66%, Sr 19%"}, {"frequency_cm-1": 99, "symmetry": "B1 (∥ a)", "relative_intensity": 2, "raman_active": true, "kinetic_energy": "O 64%, Nb 29%"}, {"frequency_cm-1": 101, "symmetry": "A2", "relative_intensity": null, "raman_active": true, "kinetic_energy": "Bi 61%, Nb 26%"}, {"frequency_cm-1": 108, "symmetry": "A2", "relative_intensity": null, "raman_active": true, "kinetic_energy": "Nb 44%, Bi 36%"}, {"frequency_cm-1": 121, "symmetry": "A1 (∥ c)", "relative_intensity": 7, "raman_active": true, "kinetic_energy": "Bi 59%, O 34%"}, {"frequency_cm-1": 124, "symmetry": "B1 (∥ a)", "relative_intensity": 0, "raman_active": true, "kinetic_energy": "Nb 52%, O 37%"}, {"frequency_cm-1": 130, "symmetry": "B2 (∥ b)", "relative_intensity": 6, "raman_active": true, "kinetic_energy": "O 49%, Sr 42%"}, {"frequency_cm-1": 137, "symmetry": "A2", "relative_intensity": null, "raman_active": true, "kinetic_energy": "Sr 85%"}, {"frequency_cm-1": 139, "symmetry": "B2 (∥ b)", "relative_intensity": 0, "raman_active": true, "kinetic_energy": "Sr 52%, O 40%"}, {"frequency_cm-1": 141, "symmetry": "B1 (∥ a)", "relative_intensity": 7, "raman_active": true, "kinetic_energy": "Bi 76%, O 20%"}, {"frequency_cm-1": 144, "symmetry": "A1 (∥ c)", "relative_intensity": 0, "raman_active": true, "kinetic_energy": "O 62%, Sr 22%"}, {"frequency_cm-1": 150, "symmetry": "A2", "relative_intensity": null, "raman_active": true, "kinetic_energy": "Nb 58%, O 30%"}, {"frequency_cm-1": 152, "symmetry": "A1 (∥ c)", "relative_intensity": 3, "raman_active": true, "kinetic_energy": "Sr 63%, O 33%"}, {"frequency_cm-1": 152, "symmetry": "B2 (∥ b)", "relative_intensity": 0, "raman_active": true, "kinetic_energy": "Bi 87%"}, {"frequency_cm-1": 158, "symmetry": "B1 (∥ a)", "relative_intensity": 14, "raman_active": true, "kinetic_energy": "O 77%"}, {"frequency_cm-1": 162, "symmetry": "B2 (∥ b)", "relative_intensity": 2, "raman_active": true, "kinetic_energy": "Sr 61%, O 19%, Nb 17%"}, {"frequency_cm-1": 167, "symmetry": "A1 (∥ c)", "relative_intensity": 0, "raman_active": true, "kinetic_energy": "Sr 45%, O 35%, Nb 18%"}, {"frequency_cm-1": 179, "symmetry": "B1 (∥ a)", "relative_intensity": 0, "raman_active": true, "kinetic_energy": "Sr 56%, Nb 27%, O 16%"}, {"frequency_cm-1": 180, "symmetry": "A1 (∥ c)", "relative_intensity": 7, "raman_active": true, "kinetic_energy": "Nb 47%, O 43%"}, {"frequency_cm-1": 202, "symmetry": "A2", "relative_intensity": null, "raman_active": true, "kinetic_energy": "O 72%, Nb 26%"}, {"frequency_cm-1": 207, "symmetry": "B2 (∥ b)", "relative_intensity": 100, "raman_active": true, "kinetic_energy": "O 74%, Nb 18%"}, {"frequency_cm-1": 209, "symmetry": "A1 (∥ c)", "relative_intensity": 19, "raman_active": true, "kinetic_energy": "O 63%, Bi 32%"}, {"frequency_cm-1": 224, "symmetry": "B2 (∥ b)", "relative_intensity": 24, "raman_active": true, "kinetic_energy": "O 63%, Nb 27%"}, {"frequency_cm-1": 224, "symmetry": "A1 (∥ c)", "relative_intensity": 64, "raman_active": true, "kinetic_energy": "O 75%, Nb 17%"}, {"frequency_cm-1": 228, "symmetry": "B1 (∥ a)", "relative_intensity": 24, "raman_active": true, "kinetic_energy": "O 86%"}, {"frequency_cm-1": 231, "symmetry": "B2 (∥ b)", "relative_intensity": 6, "raman_active": true, "kinetic_energy": "O 69%, Nb 28%"}, {"frequency_cm-1": 238, "symmetry": "A2", "relative_intensity": null, "raman_active": true, "kinetic_energy": "O 87%"}, {"frequency_cm-1": 243, "symmetry": "B2 (∥ b)", "relative_intensity": 0, "raman_active": true, "kinetic_energy": "O 88%"}, {"frequency_cm-1": 248, "symmetry": "A2", "relative_intensity": null, "raman_active": true, "kinetic_energy": "O 89%"}, {"frequency_cm-1": 251, "symmetry": "A1 (∥ c)", "relative_intensity": 0, "raman_active": true, "kinetic_energy": "O 81%"}, {"frequency_cm-1": 264, "symmetry": "B1 (∥ a)", "relative_intensity": 0, "raman_active": true, "kinetic_energy": "O 87%"}, {"frequency_cm-1": 267, "symmetry": "A2", "relative_intensity": null, "raman_active": true, "kinetic_energy": "O 96%"}, {"frequency_cm-1": 272, "symmetry": "B1 (∥ a)", "relative_intensity": 5, "raman_active": true, "kinetic_energy": "O 88%"}, {"frequency_cm-1": 272, "symmetry": "B2 (∥ b)", "relative_intensity": 10, "raman_active": true, "kinetic_energy": "O 51%, Nb 48%"}, {"frequency_cm-1": 276, "symmetry": "A1 (∥ c)", "relative_intensity": 29, "raman_active": true, "kinetic_energy": "O 82%, Nb 17%"}, {"frequency_cm-1": 304, "symmetry": "A2", "relative_intensity": null, "raman_active": true, "kinetic_energy": "O 97%"}, {"frequency_cm-1": 306, "symmetry": "A1 (∥ c)", "relative_intensity": 1, "raman_active": true, "kinetic_energy": "O 95%"}, {"frequency_cm-1": 309, "symmetry": "B1 (∥ a)", "relative_intensity": 4, "raman_active": true, "kinetic_energy": "Nb 68%, O 31%"}, {"frequency_cm-1": 309, "symmetry": "B2 (∥ b)", "relative_intensity": 0, "raman_active": true, "kinetic_energy": "O 93%"}, {"frequency_cm-1": 325, "symmetry": "A1 (∥ c)", "relative_intensity": 5, "raman_active": true, "kinetic_energy": "O 54%, Nb 42%"}, {"frequency_cm-1": 325, "symmetry": "B2 (∥ b)", "relative_intensity": 7, "raman_active": true, "kinetic_energy": "O 98%"}, {"frequency_cm-1": 327, "symmetry": "A2", "relative_intensity": null, "raman_active": true, "kinetic_energy": "Nb 70%, O 29%"}, {"frequency_cm-1": 329, "symmetry": "B1 (∥ a)", "relative_intensity": 55, "raman_active": true, "kinetic_energy": "O 71%, Nb 27%"}, {"frequency_cm-1": 351, "symmetry": "A1 (∥ c)", "relative_intensity": 5, "raman_active": true, "kinetic_energy": "O 91%"}, {"frequency_cm-1": 359, "symmetry": "B1 (∥ a)", "relative_intensity": 10, "raman_active": true, "kinetic_energy": "O 98%"}, {"frequency_cm-1": 362, "symmetry": "B2 (∥ b)", "relative_intensity": 0, "raman_active": true, "kinetic_energy": "Nb 53%, O 44%"}, {"frequency_cm-1": 365, "symmetry": "A2", "relative_intensity": null, "raman_active": true, "kinetic_energy": "O 99%"}, {"frequency_cm-1": 410, "symmetry": "A1 (∥ c)", "relative_intensity": 0, "raman_active": true, "kinetic_energy": "O 98%"}, {"frequency_cm-1": 419, "symmetry": "B1 (∥ a)", "relative_intensity": 0, "raman_active": true, "kinetic_energy": "O 92%"}, {"frequency_cm-1": 420, "symmetry": "A2", "relative_intensity": null, "raman_active": true, "kinetic_energy": "O 100%"}, {"frequency_cm-1": 426, "symmetry": "A1 (∥ c)", "relative_intensity": 0, "raman_active": true, "kinetic_energy": "O 89%"}, {"frequency_cm-1": 433, "symmetry": "B2 (∥ b)", "relative_intensity": 0, "raman_active": true, "kinetic_energy": "O 92%"}, {"frequency_cm-1": 439, "symmetry": "A2", "relative_intensity": null, "raman_active": true, "kinetic_energy": "O 98%"}, {"frequency_cm-1": 442, "symmetry": "B2 (∥ b)", "relative_intensity": 1, "raman_active": true, "kinetic_energy": "O 98%"}, {"frequency_cm-1": 445, "symmetry": "A2", "relative_intensity": null, "raman_active": true, "kinetic_energy": "O 88%", "motion": "stretches Nb–O"}, {"frequency_cm-1": 449, "symmetry": "A1 (∥ c)", "relative_intensity": 0, "raman_active": true, "kinetic_energy": "O 90%"}, {"frequency_cm-1": 456, "symmetry": "B2 (∥ b)", "relative_intensity": 10, "raman_active": true, "kinetic_energy": "O 97%"}, {"frequency_cm-1": 487, "symmetry": "B1 (∥ a)", "relative_intensity": 52, "raman_active": true, "kinetic_energy": "O 99%", "motion": "stretches Nb–O"}, {"frequency_cm-1": 513, "symmetry": "B2 (∥ b)", "relative_intensity": 1, "raman_active": true, "kinetic_energy": "O 96%"}, {"frequency_cm-1": 544, "symmetry": "A2", "relative_intensity": null, "raman_active": true, "kinetic_energy": "O 97%", "motion": "stretches Nb–O"}, {"frequency_cm-1": 553, "symmetry": "A2", "relative_intensity": null, "raman_active": true, "kinetic_energy": "O 97%", "motion": "stretches Nb–O"}, {"frequency_cm-1": 566, "symmetry": "B2 (∥ b)", "relative_intensity": 72, "raman_active": true, "kinetic_energy": "O 99%", "motion": "stretches Nb–O"}, {"frequency_cm-1": 569, "symmetry": "B1 (∥ a)", "relative_intensity": 0, "raman_active": true, "kinetic_energy": "O 98%", "motion": "stretches Nb–O"}, {"frequency_cm-1": 589, "symmetry": "A1 (∥ c)", "relative_intensity": 68, "raman_active": true, "kinetic_energy": "O 97%", "motion": "stretches Nb–O"}, {"frequency_cm-1": 619, "symmetry": "B1 (∥ a)", "relative_intensity": 5, "raman_active": true, "kinetic_energy": "O 92%", "motion": "stretches Nb–O"}, {"frequency_cm-1": 626, "symmetry": "B2 (∥ b)", "relative_intensity": 4, "raman_active": true, "kinetic_energy": "O 86%", "motion": "stretches Nb–O"}, {"frequency_cm-1": 631, "symmetry": "A2", "relative_intensity": null, "raman_active": true, "kinetic_energy": "O 89%", "motion": "stretches Nb–O"}, {"frequency_cm-1": 635, "symmetry": "B1 (∥ a)", "relative_intensity": 6, "raman_active": true, "kinetic_energy": "O 87%", "motion": "stretches Nb–O"}, {"frequency_cm-1": 643, "symmetry": "A1 (∥ c)", "relative_intensity": 0, "raman_active": true, "kinetic_energy": "O 85%", "motion": "stretches Nb–O"}, {"frequency_cm-1": 736, "symmetry": "B1 (∥ a)", "relative_intensity": 10, "raman_active": true, "kinetic_energy": "O 97%", "motion": "stretches Nb–O"}, {"frequency_cm-1": 783, "symmetry": "A1 (∥ c)", "relative_intensity": 0, "raman_active": true, "kinetic_energy": "O 87%", "motion": "stretches Nb–O"}, {"frequency_cm-1": 885, "symmetry": "B2 (∥ b)", "relative_intensity": 0, "raman_active": true, "kinetic_energy": "O 99%", "motion": "stretches Nb–O"}, {"frequency_cm-1": 885, "symmetry": "A2", "relative_intensity": null, "raman_active": true, "kinetic_energy": "O 99%", "motion": "stretches Nb–O"}]}, "ground_state": {"method": "r²SCAN", "program": "dft", "energy_above_hull_meV_per_atom": 0, "magnetic_order": "none"}, "notes_on_the_results": {"notes": ["The Born charges, as means over directions and each element's atoms, are 2.53 for Sr, 4.52 for Bi, 7.60 for Nb and −2.97 for O. A line's dipole needn't follow from the mean Born charges, since their principal values run from 3.55 to 5.16 for Bi and from −6.11 to −1.36 for O.", "The remaining notes are on the crystal's structure and ground state.", "Without spin–orbit coupling, a wide gap in r²SCAN of an oxide of Bi is typically within about 10% of the measured edge of absorption."]}, "run_times": {"this_property": ["r²SCAN DFPT Γ-point phonons, permittivity and Born charges with their ground state (28 atoms, 48 k-points, further k-points of its own for the field's response): 3.0 min on 16 vCPUs (AMD EPYC)."]}}